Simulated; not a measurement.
{"formula": "TiRuPtGa", "space_group": "I-4m2", "property": "orbital make-up of the electronic states", "method": {"name": "r²SCAN, with Löwdin's projections of the states", "program": "our DFT code", "known_error": "In our tests on 61 crystals, our DFT code and VASP agreed within 0.05 eV on a centre and 1 point on a share nine times in ten, but another choice of orbitals often changes a share by 10 to 60% of itself, and typically moves a centre by 0.1 eV, or by 0.3 for an early metal's d and 0.7 for a metal's p."}, "notes": ["Our DFT code projects the states on free atoms' orbitals, made orthogonal by Löwdin's method, and our own script averages over energy, so counts and shares are approximate.", "A shell's centre is the mean energy of the middle 80% of its filled states, over all its element's atoms, and its marks are the means around their 10% and 90% points. Its count includes its share of the bonds, so a formally empty shell has one too.", "Energies are from the Fermi level, and states are counted down to −12 eV, or −17 for Ti 3d, Ga 4s and Ga 4p. A shell may have gaps between its marks, so its centre is a mean and needn't be a level. Weight in a distant band can pull a mark far out, and the centre too.", "Densities of states are of both spins, and are converged to about 5%, except beside narrow peaks and in dips. Those at the Fermi level are averaged over about 0.1 eV, so beside a steep edge they take in its tail.", "The rest of the states lies in shells that aren't named, such as most elements' outer s, or in no orbital, as between the atoms. Most metals' empty p shells aren't projected on, so their neighbours' counts and shares take in part of that weight.", "These states are calculated without spin–orbit coupling, which would split Pt 5d."], "values": {"filled_shells": {"Ti 3d": {"electrons_per_atom": 2.8, "centre_eV": -2.76, "lower_mark_eV": -5.8, "upper_mark_eV": -0.7}, "Ru 4d": {"electrons_per_atom": 7.5, "centre_eV": -2.41, "lower_mark_eV": -5.2, "upper_mark_eV": -1.0}, "Pt 5d": {"electrons_per_atom": 8.9, "centre_eV": -4.41, "lower_mark_eV": -5.8, "upper_mark_eV": -2.1}, "Ga 4s": {"electrons_per_atom": 1.2, "centre_eV": -7.66, "lower_mark_eV": -9.4, "upper_mark_eV": -2.2}, "Ga 4p": {"electrons_per_atom": 2.4, "centre_eV": -4.11, "lower_mark_eV": -6.6, "upper_mark_eV": -1.1}}, "states_at_the_fermi_level_per_eV_per_atom": 0.26, "mean_states_per_eV_per_atom_in_ranges_from_the_fermi_level": {"−1.5 to 0 eV": 0.6, "−0.3 to 0 eV": 0.27, "0 to 0.3 eV": 0.27, "0 to 1.5 eV": 0.69}, "shares_at_the_fermi_level_percent": {"Ti 3d": 36, "Ru 4d": 28, "Ga 4p": 14, "Pt 5d": 13, "Ga 4s": 2, "the rest": 8}, "states_at_the_fermi_level_per_eV_per_atom_of_its_element": {"Ti 3d": 0.37, "Ru 4d": 0.29, "Pt 5d": 0.13, "Ga 4s": 0.017, "Ga 4p": 0.14}}, "structure": {"cell": {"a": 4.096, "c": 6.867}, "sites": [["Ti", "2a", 0, 0, 0], ["Ru", "2c", 0, 0.5, 0.25], ["Pt", "2d", 0, 0.5, 0.75], ["Ga", "2b", 0, 0, 0.5]], "relaxed_in": "r²SCAN", "starting_structure": "a calculated one from the Alexandria database"}, "ground_state": {"method": "r²SCAN", "program": "our DFT code", "energy_above_hull_meV_per_atom": 0, "magnetic_order": "none"}, "notes_on_the_results": {"notes": ["Within 1.5 eV of the Fermi level the density of states, per eV and atom and averaged over about 0.1 eV, is highest (1.53) at the upper end of that range. Within 1.5 eV of the Fermi level it is lowest (0.26) at the Fermi level.", "The remaining notes are on the crystal's structure and ground state.", "The crystal's relaxation began in space group F-43m with 4 atoms in the primitive cell, and didn't keep that symmetry."]}, "run_times": {"this_property": ["Our DFT code, r²SCAN single point with density of states (16 atoms, 180 k-points, 1,440-point k-mesh for the density of states): 70 s on 16 vCPUs (AMD EPYC)."]}}